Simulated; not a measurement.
{"formula": "Hf6Co16Si7", "space_group": "Fm-3m", "property": "altermagnetism and spin splitting", "method": {"name": "r²SCAN", "program": "dft", "known_error": "Its classing of a given order agreed with a second analysis for all 137 antiferromagnets in our tests, so it is as sure as the calculated order and structure."}, "notes": ["The values leave out spin–orbit coupling.", "The remaining notes are on the crystal's structure and ground state.", "r²SCAN can give a metal moments that are too large, or that the real one lacks, and can choose the wrong order."], "structure": {"cell": {"a": 11.3}, "sites": [["Hf", "24e", 0.293, 0, 0], ["Co", "32f", 0.1197, 0.1197, 0.1197], ["Co", "32f", 0.3272, 0.3272, 0.3272], ["Si", "4a", 0, 0, 0], ["Si", "24d", 0, 0.25, 0.25]], "relaxed_in": "r²SCAN", "starting_structure": "a calculated one from the Materials Project"}, "values": {"is_altermagnet": false, "largest_spin_moment_within_a_sphere_μB": 1.13, "best_other_order_less_best_altermagnet_meV_per_magnetic_atom": -61}, "ground_state": {"method": "r²SCAN", "program": "dft", "energy_above_hull_meV_per_atom": 0, "magnetic_order": "antiferromagnetic"}, "notes_on_the_results": {"notes": ["In the calculated order, spins are parallel out to 2.49 Å, and opposed in all of the Co1–Co1 pairs at 2.71 Å and in none at 3.83 Å. An element's sites are numbered as they come in the structure. The real crystal's pattern can be another.", "It isn't an altermagnet, since an inversion takes one spin's atoms to the other's, which makes the two spins' bands the same at every k-point. Of the orders that were searched, the best altermagnet lies 61 meV per Co higher. That compares the best order of each sort on the structure and k-points of the search's rougher runs, and so leaves out what each gains by relaxing."]}}